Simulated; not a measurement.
{"what": "The least recoil energy that knocks CuCl off a surface, as in sputtering and in the ion step of plasma atomic layer etching", "surface": "bare Cu(100), then modified (added Cl: 8 in the cell, or 7.9 per nm²)", "kick": "It's given to the group CuCl, led by its Cu, with ligands that it shared with its neighbours, along the outward normal. All its atoms get the same velocity, whereas a real collision usually hits one. Of a recoil of the Cu alone, only 64% would be the motion of the group as a whole, so its threshold could be quite different.", "series": "Other records change the material, its ending, the modifier, its coverage, the kicked atoms or the angle.", "method": "Born–Oppenheimer molecular dynamics in plane-wave PAW DFT, with r²SCAN in VASP, a cutoff of 400 eV and no dipole correction. It has a shifted 2×2 mesh, Gaussian smearing of 0.2 eV, whose free energy it follows, and the PAW files Cl and Cu.", "search": "The kicked atoms are given one common velocity, and the rest start still, at 0 K. Velocity Verlet moves them on VASP's forces, with no thermostat and a time step that keeps each move under about 0.1 Å. As bonds stretch, the electrons are solved again from spin-polarised starts, and a lower state is taken. A trial near the threshold then goes back to about where that state became the lower. The energy that it still gains is added to the outward motion of the kicked atoms and their ligands. A trial ends once the leading atom has turned back, or has come clear, with whatever it carries, by 2.5 Å more than the covalent radii's sum and at least 4 Å, or by 0.8 Å less once it's over the whole slab and pulled by under 0.2 eV/Å. One that does neither in 1.6 ps or 700 steps, or that nears the slab's next image, counts as not leaving. One that is clear counts as leaving if it has energy to spare. That is its kinetic energy along the normal, less the binding that remains and the numerical drift of the total energy, of which a hot molecule, or one with atoms that weren't kicked, is charged only its rise's share. The binding comes from the slab and the fragment calculated apart, each neutral and as it stands. Kicks are tried until one that takes it off and one that doesn't lie within 6%. That assumes that a stronger kick never does less, which can fail where the atom runs into others or can take them with it. Where that seemed likely, a weaker kick was tried too.", "limits": "This is one site and one direction, and counts only the first flight. What leaves is taken to be neutral, and the electrons stay in their lowest state that was found. Their total spin is free to change, which a real flight may be too quick for, and would then cost more. There are no vibrations, which would spread the threshold, and no spin–orbit coupling, which would lower it for a heavy open-shell atom. It isn't the ion energy at which sputtering begins, since an ion passes on only part of its energy, and that has to be turned outwards.", "check_against_measurements": "Three thresholds in r²SCAN were checked against electron-beam damage. A threshold's largest part is the energy to free an atom, which was checked by 24 elements' cohesive energies, without zero-point or spin–orbit terms. In r²SCAN those are a mean of 0.36 eV (6%) off, and the differences between elements 0.51 eV (25%), of which 94% have the right sign. The three thresholds meet the marks that were set beforehand, but those differences miss theirs, of 20%, so a comparison between elemental solids is rough. Cu's own cohesive energy is 3.86 eV, 10.7% over the measured one (Kittel, 2005). Its bonds to other elements weren't checked.", "slab": "Cu₈₀Cl₈, over 101 Å². The slab was cut from the bulk crystal, with 5 atomic layers. The lowest 2 are held at the bulk's places. The modified layer is the lowest, in r²SCAN+rVV10 in our DFT code, of those that learned potentials proposed after 19,843 trial structures. A plasma leaves a layer that is less ordered, and often thicker. Its lattice is r²SCAN+rVV10's, from our DFT code. Its free atoms were relaxed in r²SCAN in VASP, to a largest force of 0.03 eV/Å.", "threshold_in_r²SCAN": {"eV": 6.36, "between_eV": [6.192, 6.533], "found": "as the middle of those two kicks, to within 2.7%", "the_Cu_leaves_just_above_it_as": "CuCl", "ratio_to_the_frozen_removal_energy": 1.4}, "the_kicked_atoms": {"about": "In r²SCAN, before the kick. Bonds are judged by distance, up to 1.25 times the covalent radii's sum, but none is counted between a compound's cations, and only one for an H on a non-metal. Bader's charges scatter by about 0.1 e between like atoms.", "kicked_mass_Da": 99.0, "depth_of_the_Cu_under_the_highest_atom_Å": 1.66, "bonds_to_the_rest_Å": {"Cu–Cu": [2.52, 2.52, 2.52, 2.52, 2.53, 2.53, 2.54, 2.54], "Cu–Cl": [2.44], "Cl–Cu": [2.43, 2.44, 2.44]}, "bonds_within_the_group_Å": {"Cu–Cl": [2.44]}, "in_the_way": "Going straight, a kicked Cu would pass 1.78 Å from Cl 87. They're 2.43 Å apart at rest, and their covalent radii sum to 2.34. So it probably has to squeeze past, and the threshold may not be a measure of its bonds alone.", "Bader_charges_e": {"the_kicked_Cu": 0.25, "the_whole_group": -0.28, "mean_of_the_atoms_that_hold_it": {"Cl": -0.53, "Cu": 0.15}}}, "frozen_removal_energy": {"about": "The energy to take the kicked atoms far away with every atom frozen, theirs and the slab's, as single points on the r²SCAN structure. The slab and the free atoms are each neutral, and each the lowest that a few starting spins led to. The other methods start from r²SCAN's electronic states, and only rVV10 has long-range dispersion. Nothing relaxes, so it's more than a desorption energy.", "eV": {"r²SCAN": 4.55, "r²SCAN+rVV10": 5.05, "PBEsol": 4.85, "RPBE": 2.77}, "the_methods": "agree that it costs energy", "spread_eV": 2.28, "spread_%_of_r²SCAN's": 50.0, "moments_in_r²SCAN_μB": {"free CuCl": 0, "the slab that is left": 0.0}}, "trials_in_r²SCAN": [{"kick_eV": 5.263, "outcome": "the Cu turned back", "after_fs": 444, "steps_calculated": 112, "highest_rise_of_the_group's_centre_Å": 4.91, "drift_of_the_total_energy_%_of_the_kick": -0.2}, {"kick_eV": 6.192, "outcome": "CuCl₂ comes clear, but would fall back", "after_fs": 414, "steps_calculated": 112, "highest_rise_of_the_group's_centre_Å": 5.64, "kinetic_energy_along_the_normal_eV": 0.05, "binding_that_remains_eV": 0.66, "spare_eV": -0.59, "gained_by_changes_of_spin_state_eV": 0.03, "drift_of_the_total_energy_%_of_the_kick": -0.7}, {"kick_eV": 6.533, "outcome": "CuCl leaves", "after_fs": 282, "steps_calculated": 82, "highest_rise_of_the_group's_centre_Å": 5.82, "kinetic_energy_along_the_normal_eV": 0.61, "binding_that_remains_eV": 0.13, "spare_eV": 0.51, "drift_of_the_total_energy_%_of_the_kick": -0.7}, {"kick_eV": 6.673, "outcome": "CuCl leaves", "after_fs": 260, "steps_calculated": 77, "highest_rise_of_the_group's_centre_Å": 5.77, "kinetic_energy_along_the_normal_eV": 0.93, "binding_that_remains_eV": 0.11, "spare_eV": 0.85, "drift_of_the_total_energy_%_of_the_kick": -0.5}], "the_slowest_flight_that_left": {"about": "In r²SCAN, after the kick of 6.533 eV. The rise, the kinetic energy and the pull are along the normal, for the centre of mass of the kicked atoms with any ligands that hung on them, less any that have broken away. Their moment is that within the PAW spheres, which hold only part of it.", "columns": ["fs", "rise_Å", "kinetic_energy_eV", "the_cell's_potential_energy_eV", "pull_back_eV_per_Å", "moment_μB"], "rows": [[15.45, 0.54, 5.79, 0.72, 2.25, 0.0], [31.66, 1.05, 4.61, 1.46, 1.87, 0.0], [48.14, 1.53, 4.03, 1.66, 0.91, 0.0], [68.43, 2.08, 3.61, 2.58, 0.73, 0.0], [85.9, 2.53, 3.25, 2.74, 0.89, 0.0], [107.22, 3.05, 2.8, 3.25, 0.83, 0.0], [129.41, 3.55, 2.34, 3.26, 0.92, 0.0], [154.88, 4.06, 1.86, 3.54, 0.95, 0.0], [179.69, 4.51, 1.44, 3.61, 1.12, 0.0], [212.71, 5.0, 0.92, 4.37, 0.82, 0.0], [257.17, 5.54, 0.66, 4.63, 0.26, 0.0]], "hardest_pull_eV_per_Å": 2.44, "at_a_rise_of_Å": 0.71, "as_CuCl_comes_clear": {"angle_from_the_normal_deg": 17, "kinetic_energy_of_its_sideways_motion_eV": 0.06, "kinetic_energy_of_its_rotation_and_vibration_eV": 0.14, "kinetic_energy_of_the_slab_eV": 0.98, "largest_move_of_an_atom_of_the_slab_Å": 2.83}}, "tests_of_the_method": {"The frozen removal energy in r²SCAN on a Γ-centred 3×3 mesh": {"eV": 4.61, "difference_eV": 0.06, "difference_%": 1.3}}, "structure": {"about": "In Å, with atoms counted from 0.", "cell": [[10.07, 0.0, 0.0], [0.0, 10.07, 0.0], [0.0, 0.0, 22.8]], "symbols": ["Cu", "Cu", "Cu", "Cu", "Cu", "Cu", "Cu", "Cu", "Cu", "Cu", "Cu", "Cu", "Cu", "Cu", "Cu", "Cu", "Cu", "Cu", "Cu", "Cu", "Cu", "Cu", "Cu", "Cu", "Cu", "Cu", "Cu", "Cu", "Cu", "Cu", "Cu", "Cu", "Cu", "Cu", "Cu", "Cu", "Cu", "Cu", "Cu", "Cu", "Cu", "Cu", "Cu", "Cu", "Cu", "Cu", "Cu", "Cu", "Cu", "Cu", "Cu", "Cu", "Cu", "Cu", "Cu", "Cu", "Cu", "Cu", "Cu", "Cu", "Cu", "Cu", "Cu", "Cu", "Cu", "Cu", "Cu", "Cu", "Cu", "Cu", "Cu", "Cu", "Cu", "Cu", "Cu", "Cu", "Cu", "Cu", "Cu", "Cu", "Cl", "Cl", "Cl", "Cl", "Cl", "Cl", "Cl", "Cl"], "positions": [[1.259, 1.259, 2.0], [1.259, 3.776, 2.0], [1.259, 6.294, 2.0], [1.259, 8.811, 2.0], [3.776, 1.259, 2.0], [3.776, 3.776, 2.0], [3.776, 6.294, 2.0], [3.776, 8.811, 2.0], [6.294, 1.259, 2.0], [6.294, 3.776, 2.0], [6.294, 6.294, 2.0], [6.294, 8.811, 2.0], [8.811, 1.259, 2.0], [8.811, 3.776, 2.0], [8.811, 6.294, 2.0], [8.811, 8.811, 2.0], [2.518, 2.518, 3.78], [2.518, 5.035, 3.78], [2.518, 7.552, 3.78], [2.518, 0.0, 3.78], [5.035, 2.518, 3.78], [5.035, 5.035, 3.78], [5.035, 7.552, 3.78], [5.035, 0.0, 3.78], [7.552, 2.518, 3.78], [7.552, 5.035, 3.78], [7.552, 7.552, 3.78], [7.552, 0.0, 3.78], [0.0, 2.518, 3.78], [0.0, 5.035, 3.78], [0.0, 7.552, 3.78], [0.0, 0.0, 3.78], [3.776, 3.776, 5.58], [3.776, 6.294, 5.58], [3.776, 8.811, 5.58], [3.776, 1.259, 5.58], [6.294, 3.776, 5.58], [6.293, 6.294, 5.58], [6.294, 8.811, 5.58], [6.294, 1.259, 5.58], [8.811, 3.776, 5.58], [8.811, 6.294, 5.58], [8.811, 8.811, 5.58], [8.811, 1.259, 5.58], [1.259, 3.776, 5.58], [1.259, 6.294, 5.58], [1.259, 8.811, 5.58], [1.259, 1.259, 5.58], [5.035, 5.035, 7.393], [5.035, 7.552, 7.411], [5.035, 0.0, 7.393], [5.035, 2.517, 7.411], [7.552, 5.035, 7.411], [7.552, 7.552, 7.393], [7.552, 0.0, 7.411], [7.552, 2.517, 7.393], [0.0, 5.035, 7.393], [0.0, 7.552, 7.411], [0.0, 0.0, 7.393], [0.0, 2.517, 7.411], [2.518, 5.035, 7.411], [2.518, 7.552, 7.394], [2.517, 0.0, 7.411], [2.518, 2.517, 7.393], [6.294, 6.293, 9.205], [6.293, 8.811, 9.205], [6.293, 1.259, 9.205], [6.293, 3.776, 9.205], [8.811, 6.294, 9.205], [8.811, 8.811, 9.206], [8.811, 1.258, 9.205], [8.811, 3.776, 9.205], [1.259, 6.294, 9.206], [1.259, 8.811, 9.205], [1.259, 1.259, 9.205], [1.259, 3.776, 9.205], [3.776, 6.293, 9.205], [3.776, 8.811, 9.205], [3.776, 1.259, 9.205], [3.776, 3.776, 9.205], [2.517, 5.034, 10.867], [7.552, 10.071, 10.867], [7.554, 5.036, 10.867], [5.036, 2.518, 10.867], [10.07, 2.517, 10.867], [0.0, 7.554, 10.867], [2.518, 0.0, 10.867], [5.036, 7.553, 10.867]], "held_atoms": [0, 1, 2, 3, 4, 5, 6, 7, 8, 9, 10, 11, 12, 13, 14, 15, 16, 17, 18, 19, 20, 21, 22, 23, 24, 25, 26, 27, 28, 29, 30, 31], "kicked_atoms": [64, 82], "direction_of_the_kick": [0, 0, 1], "moves_of_over_0.2_Å_by_the_end_of_the_trial_at_6.533_eV": {"Cu 64": [-0.03, 0.04, 5.77], "Cu 65": [-0.07, -0.51, 0.27], "Cu 67": [0.05, 0.43, 0.05], "Cu 68": [-0.44, -0.05, 0.05], "Cu 76": [0.51, 0.07, 0.27], "Cl 80": [0.16, 0.21, 0.03], "Cl 81": [-0.21, -0.16, 0.03], "Cl 82": [-0.32, 0.31, 5.9], "Cl 83": [0.2, 0.22, -0.01], "Cl 84": [-0.23, 0.23, 0.02], "Cl 85": [-0.22, -0.2, -0.01], "Cl 86": [0.15, -0.15, 0.11], "Cl 87": [2.0, -2.0, 0.2]}}, "run_times": ["r²SCAN relaxation in VASP (88 atoms): 4,008 s on 32 vCPUs (Intel Xeon).", "single point in VASP (r²SCAN), 7 runs (85 to 88 atoms): 401 to 2,277 s each on 32 vCPUs (AMD EPYC, Intel Xeon).", "single points of a free atom or molecule in VASP, in several spin states (r²SCAN), 4 runs (2 to 3 atoms): 122 to 217 s each on 16 vCPUs (AMD EPYC, Intel Xeon).", "a leg of a r²SCAN trajectory in VASP, 17 runs (88 atoms): 3,731 to 12,698 s each on 32 vCPUs (AMD EPYC, Intel Xeon).", "single points in VASP (r²SCAN, r²SCAN+rVV10, PBEsol, RPBE), 2 runs (86 to 88 atoms): 685 to 766 s each on 32 vCPUs (AMD EPYC).", "single points of a free atom or molecule in VASP, in several spin states (r²SCAN, r²SCAN+rVV10, PBEsol, RPBE) (2 atoms): 247 s on 16 vCPUs (AMD EPYC).", "r²SCAN single point in VASP, with Bader's charges by critic2 (88 atoms): 491 s on 32 vCPUs (AMD EPYC)."]}